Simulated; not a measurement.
{"conductor": "Cu (fcc)", "grain_boundary": "asymmetric 52.2° boundary (3 -4 0)/(2 -11 10) (Σ75)", "guest": "C", "series": ["C at the asymmetric 52.2° boundary (3 -4 0)/(2 -11 10) (Σ75) of Cu (fcc)", "4.17 guests per nm² at the asymmetric 52.2° boundary (3 -4 0)/(2 -11 10) (Σ75) of Cu (fcc)"], "method_of_the_energies": "Plane-wave PAW DFT in our DFT code, at 0 K, without vibrations or spin–orbit coupling. The periodic cell has 253 atoms, and two boundaries about 15 Å apart, which an inversion makes alike. r²SCAN relaxed its atoms (to 0.015 eV/Å, on a coarser mesh, and without the program's test for saddles) and its third vector. The energies are single points on a mesh of 20 k-points in the whole zone, in a single layer along the normal, with a Gaussian smearing of 0.15 eV extrapolated to none, and with the search for lower electronic states on. Those in PBEsol and RPBE are on r²SCAN's structures, scaled evenly to each method's own bulk volume. The plane waves fade out smoothly around 540 eV in r²SCAN, 510 eV in PBEsol and 510 eV in RPBE. The segregation energy is the mean cost of moving a guest to the boundary from the perfect crystal, so a negative one favours the boundary. In the perfect crystal the guest has the lowest of 2 forms that r²SCAN relaxed, in holes that a learned potential proposed or in an atom's place. That cell is fixed, and has 144 sites and 78 k-points. Any of the host's atoms that are gained or lost count at the bulk's energy. The clean boundary has the same cutoffs and k-points.", "method_of_the_resistance": "Landauer transmission at zero bias between two semi-infinite perfect crystals, from plane-wave PAW DFT in our DFT code, in r²SCAN, PBEsol and LAK (the meta-GGA of Lebeda, Aschebrock and Kümmel), all on one structure. The junction's potential comes from a slab of 380 atoms, with about 15 Å or more of each crystal, k-points that span 38 Å or more, a Gaussian smearing of 0.1 eV and no search for lower electronic states. Each crystal's potential comes from a bulk run of its own. The plane waves fade out smoothly around 540 eV in r²SCAN, 510 eV in PBEsol and 570 eV in LAK. The conductance per area, G, is averaged over the electrons' energies at 300 K, with the atoms at rest, and is summed over 62 inequivalent k-points in r²SCAN, on a fixed mesh of 12×10. With G₁ and G₂ the perfect crystals' ballistic conductances, the specific resistance is 1/G − (1/G₁ + 1/G₂)/2, a formula that takes the arriving electrons' directions to be randomised. 1 fΩ m² is 10⁻¹⁵ Ω m². The junction is one boundary of the periodic cell, cut midway to the next on each side, and not relaxed again. The program's second, refined self-consistent run was left out.", "structure_found_by": "The clean boundary is the lowest that r²SCAN relaxed after a search on learned potentials. Each of its repeats was given 4 guests. 2 independent searches, and one more from their best, made 3,800 trials on the learned NEP89 and PET-MAD-XS, many with annealing, that varied the guests' places and the host's atoms. The learned PET-MAD ranked the best, and another learned potential annealed the lowest again. r²SCAN relaxed 10 candidates, and this is the lowest that ended soundly, as the relaxation's mesh ranked them. No larger repeat was tried, and the search kept the boundary to a layer about 10 Å thick. The host could rebuild, so the added resistance includes any change of the host's own form, and the segregation energy any gain that the clean boundary's search had missed.", "tests": "For three lone O and C atoms at such boundaries in Ru and Cu, finer meshes at the boundary changed the segregation energy by at most 0.025 eV (2.5%). A finer sum over k-points, with 15 Å of each crystal in place of 11, changed the added resistance by at most 3% of itself. Thicker grains weren't tested with a guest. Without one, grains about 1.7 times as thick changed the resistance by 7% in MoSi2, by 4% in Cu and by under 2% in seven other conductors. On 15 ordered grain boundaries in 11 conductors, 25 Å of each crystal in the slab changed the resistance by at most 0.5%. As a second code, SIESTA with TBtrans repeated 21 of our smaller general boundaries and faults in PBEsol, on the same structures and by the same formula. Of those, 9 had guests, and all were drawn at random. Our DFT code's whole resistance differed from SIESTA's by a median 0.9%, and by at most 19%.", "lab_check": "We found no usable measurement of what a known amount of an impurity adds to a boundary's resistance. On elemental metals' clean boundaries this method missed its lab check, as in earlier studies, since real polycrystals resisted up to several times as much. These energies haven't been compared with measurements.", "geometry": {"chosen": "At random, from the boundaries with unlike planes on the two sides that fit a small periodic cell, are turned by over 15° and lie over 10° from a symmetric one, leaving out those near Σ3 to Σ11. It stands for a general boundary, but isn't a draw from a real film's.", "lower grain": {"plane": "(3 -4 0)", "along_x": "[4 3 1]"}, "upper grain": {"plane": "(2 -11 10)", "along_x": "[5 0 -1]"}, "disorientation_deg": 52.2, "that_smallest_equivalent_rotation's_axis_from_the_boundary's_normal_deg": 90, "sigma": 75, "largest_strain_of_either_grain_in_the_plane_percent": 0.0, "r²SCAN_lattice_constants_A": [3.576, 3.576, 3.576]}, "doubts": ["Some of these results are doubtful; see the notes after them."], "guests_per_nm2": 4.17, "segregation_energy_eV": {"r²SCAN": -1.32, "PBEsol": -1.26, "RPBE": -1.14}, "resistance": {"r²SCAN": {"specific_resistance_fOhm_m2": 0.47, "conductance_per_fOhm_m2": 0.7538, "perfect_crystal's_ballistic_conductance_per_fOhm_m2": 1.17, "percent_of_channels_reflected": 35.5, "percent_that_must_reflect_for_want_of_a_channel_at_the_same_wavevector_of_this_cell": 3.0, "change_in_the_resistance_on_every_other_k_point_percent": -0.8}, "PBEsol": {"specific_resistance_fOhm_m2": 0.465, "conductance_per_fOhm_m2": 0.7574, "perfect_crystal's_ballistic_conductance_per_fOhm_m2": 1.17, "percent_of_channels_reflected": 35.2, "percent_that_must_reflect_for_want_of_a_channel_at_the_same_wavevector_of_this_cell": 3.0, "change_in_the_resistance_on_every_other_k_point_percent": -0.8}, "LAK": {"specific_resistance_fOhm_m2": 0.479, "conductance_per_fOhm_m2": 0.7484, "perfect_crystal's_ballistic_conductance_per_fOhm_m2": 1.17, "percent_of_channels_reflected": 35.8, "percent_that_must_reflect_for_want_of_a_channel_at_the_same_wavevector_of_this_cell": 3.0, "change_in_the_resistance_on_every_other_k_point_percent": -0.8}}, "its_range_across_methods_as_percent_of_their_mean": 3.0, "resistivity_that_one_such_boundary_across_a_line_every_10_nm_would_add_uOhm_cm": {"r²SCAN": 4.7, "PBEsol": 4.65, "LAK": 4.79}, "the_clean_boundary": {"r²SCAN_energy_J_m2": 0.93, "specific_resistance_fOhm_m2": {"r²SCAN": 0.196, "PBEsol": 0.195, "LAK": 0.202}}, "added_resistance": {"fOhm_m2": {"r²SCAN": 0.275, "PBEsol": 0.27, "LAK": 0.277}, "as_percent_of_the_clean": {"r²SCAN": 140.2, "PBEsol": 138.2, "LAK": 137.3}, "agreement": "Every method has the resistance rise.", "fOhm_m2_on_every_other_k_point": {"r²SCAN": 0.268, "PBEsol": 0.263, "LAK": 0.271}}, "the_boundary": {"about": "In r²SCAN, against the perfect crystal with as many atoms. An atom is disturbed if its dozen or so nearest neighbours lie, as a root mean square, over 0.25 Å from their places on either side. Those counts, the distances and the holes are of the host's atoms alone. A guest's neighbours reach to 1.25 times its shortest bond to another element, allowing for the atoms' sizes.", "guests": [{"height_over_the_boundary's_plane_A": 0.3, "neighbours_A": [["C", 1.35], ["Cu", 1.97], ["Cu", 2.01], ["Cu", 2.03], ["Cu", 2.09], ["Cu", 2.17], ["Cu", 2.19]], "Voronoi_volume_A3": 7.1, "Bader_charge_e": -0.72}, {"height_over_the_boundary's_plane_A": 0.5, "neighbours_A": [["C", 1.35], ["Cu", 2.0], ["Cu", 2.0], ["Cu", 2.05], ["Cu", 2.15], ["Cu", 2.22], ["Cu", 2.27]], "Voronoi_volume_A3": 7.4, "Bader_charge_e": -0.68}, {"height_over_the_boundary's_plane_A": 0.1, "neighbours_A": [["C", 1.34], ["Cu", 1.99], ["Cu", 2.02], ["Cu", 2.02], ["Cu", 2.06]], "Voronoi_volume_A3": 8.5, "Bader_charge_e": -0.58}, {"height_over_the_boundary's_plane_A": -0.6, "neighbours_A": [["C", 1.34], ["Cu", 1.98], ["Cu", 2.0], ["Cu", 2.15], ["Cu", 2.16], ["Cu", 2.18]], "Voronoi_volume_A3": 7.6, "Bader_charge_e": -0.67}], "the_guest_in_the_bulk": {"sort": "an added atom", "neighbours_A": [["Cu", 1.9], ["Cu", 1.91], ["Cu", 1.91], ["Cu", 1.91], ["Cu", 1.91], ["Cu", 1.91]], "Voronoi_volume_A3": 6.9, "Bader_charge_e": -1.01}, "host's_atoms_gained_by_each_repeat": -2, "with_the_guests": {"repeat's_area_A2": 95.9, "excess_volume_A3_per_A2": 0.46, "disturbed_atoms_per_nm2": 37.5, "thickness_of_their_layer_A": 6.5, "change_in_pairs_within_3.05_A_per_nm2": {"Cu–Cu": -18.8}, "shortest_distances_A": {"Cu–Cu": {"here": 2.32, "in_the_bulk": 2.53}}, "roomiest_hole's_distance_to_its_atoms_A": {"here": 2.22, "in_the_bulk": 1.79}}, "clean": {"repeat's_area_A2": 95.9, "excess_volume_A3_per_A2": 0.21, "disturbed_atoms_per_nm2": 38.6, "thickness_of_their_layer_A": 5.9, "change_in_pairs_within_3.05_A_per_nm2": {"Cu–Cu": -10.4}, "shortest_distances_A": {"Cu–Cu": {"here": 2.29, "in_the_bulk": 2.53}}, "roomiest_hole's_distance_to_its_atoms_A": {"here": 2.0, "in_the_bulk": 1.79}}}, "structure": {"repeat_in_the_plane_A": [[9.1162, 0.0, 0.0], [2.1037, 10.5187, 0.0]], "lower_crystal": {"fills_the_heights_below_A": -0.179, "vectors_A": [[0.7012, 3.5062, 0.0], [-8.415, 3.5062, 0.0], [-2.4544, 0.4909, 0.3576]], "atoms_A": [["Cu", 9.817, 3.506, 0.0]]}, "atoms_between_A": [["Cu", 0.695, 3.498, -0.009], ["Cu", 0.0, 0.0, 0.0], ["Cu", 1.409, 7.02, 0.009], ["Cu", 7.358, 3.994, 0.359], ["Cu", 8.07, 7.514, 0.363], ["Cu", 6.66, 0.482, 0.364], ["Cu", 5.615, 8.009, 0.712], ["Cu", 4.906, 4.488, 0.711], ["Cu", 4.2, 0.968, 0.728], ["Cu", 1.742, 1.468, 1.048], ["Cu", 2.452, 4.98, 1.053], ["Cu", 3.153, 8.49, 1.071], ["Cu", 9.118, 5.48, 1.429], ["Cu", 8.397, 1.952, 1.442], ["Cu", 9.82, 8.973, 1.465], ["Cu", 5.947, 2.44, 1.776], ["Cu", 6.661, 5.979, 1.785], ["Cu", 7.36, 9.463, 1.797], ["Cu", 4.209, 6.469, 2.125], ["Cu", 3.509, 2.938, 2.134], ["Cu", 4.893, 9.949, 2.161], ["Cu", 1.032, 3.437, 2.463], ["Cu", 2.44, 10.446, 2.492], ["Cu", 1.752, 6.948, 2.516], ["Cu", 7.708, 3.946, 2.832], ["Cu", 8.412, 7.435, 2.873], ["Cu", 7.005, 0.391, 2.892], ["Cu", 5.271, 4.436, 3.205], ["Cu", 5.944, 7.936, 3.227], ["Cu", 4.543, 0.879, 3.252], ["Cu", 2.805, 4.916, 3.508], ["Cu", 2.101, 1.406, 3.528], ["Cu", 3.488, 8.411, 3.596], ["Cu", 9.459, 5.423, 3.939], ["Cu", 8.744, 1.901, 3.961], ["Cu", 10.154, 8.872, 3.999], ["Cu", 6.302, 2.383, 4.21], ["Cu", 7.009, 5.925, 4.302], ["Cu", 7.692, 9.349, 4.33], ["Cu", 4.518, 6.367, 4.607], ["Cu", 3.912, 2.901, 4.638], ["Cu", 5.234, 9.879, 4.727], ["Cu", 1.408, 3.389, 4.886], ["Cu", 2.771, 10.41, 4.933], ["Cu", 2.08, 6.848, 5.07], ["Cu", 8.023, 3.891, 5.299], ["Cu", 7.373, 0.297, 5.411], ["Cu", 8.753, 7.324, 5.453], ["Cu", 6.194, 7.794, 5.75], ["Cu", 4.878, 0.821, 5.753], ["Cu", 5.642, 4.43, 5.769], ["Cu", 3.046, 4.787, 5.966], ["Cu", 2.5, 1.433, 5.972], ["Cu", 3.824, 8.347, 6.117], ["Cu", 9.713, 5.169, 6.492], ["Cu", 10.441, 8.81, 6.506], ["Cu", 9.307, 2.11, 6.512], ["Cu", 6.623, 2.303, 6.576], ["Cu", 7.886, 9.154, 6.829], ["Cu", 7.34, 5.939, 6.935], ["Cu", 4.536, 6.233, 7.079], ["Cu", 4.266, 2.99, 7.203], ["Cu", 3.204, 10.439, 7.247], ["Cu", 5.53, 9.882, 7.437], ["C", 6.07, 0.673, 7.55], ["Cu", 2.149, 6.613, 7.661], ["Cu", 8.004, 3.77, 7.778], ["Cu", 8.001, 0.728, 8.073], ["Cu", 2.262, 4.127, 8.134], ["C", 7.266, 10.505, 8.257], ["Cu", 6.049, 7.544, 8.261], ["Cu", 8.829, 7.474, 8.316], ["Cu", 2.545, 1.668, 8.359], ["C", 1.963, 9.507, 8.463], ["Cu", 5.815, 4.715, 8.495], ["C", 10.647, 8.239, 8.641], ["Cu", 3.79, 8.359, 8.836], ["Cu", 6.203, 2.313, 8.931], ["Cu", 9.385, 5.224, 9.044], ["Cu", 9.623, 2.715, 9.224], ["Cu", 3.791, 5.862, 9.424], ["Cu", 0.899, 0.286, 9.583], ["Cu", 7.193, 9.066, 9.675], ["Cu", 4.043, 3.36, 9.693], ["Cu", 4.381, 0.909, 9.841], ["Cu", 7.298, 6.33, 9.899], ["Cu", 7.584, 3.891, 10.218], ["Cu", 1.638, 6.968, 10.245], ["Cu", 10.177, 9.462, 10.349], ["Cu", 7.927, 1.435, 10.475], ["Cu", 1.978, 4.426, 10.61], ["Cu", 5.228, 7.459, 10.737], ["Cu", 4.854, 9.893, 10.789], ["Cu", 2.301, 1.915, 10.821], ["Cu", 5.475, 4.942, 11.042], ["Cu", 5.795, 2.475, 11.33], ["Cu", 8.604, 7.912, 11.335], ["Cu", 6.144, 0.002, 11.391], ["Cu", 9.016, 5.458, 11.529], ["Cu", 3.059, 8.484, 11.723], ["Cu", 9.362, 2.979, 11.772], ["Cu", 3.386, 6.002, 11.912], ["Cu", 0.574, 0.453, 11.931], ["Cu", 3.697, 3.492, 12.211], ["Cu", 6.561, 8.972, 12.275], ["Cu", 4.056, 0.983, 12.327], ["Cu", 6.882, 6.469, 12.429], ["Cu", 7.238, 4.007, 12.688], ["Cu", 10.023, 9.503, 12.804], ["Cu", 10.421, 7.023, 12.835], ["Cu", 7.571, 1.518, 12.878], ["Cu", 1.634, 4.53, 13.13], ["Cu", 4.452, 10.008, 13.294], ["Cu", 4.786, 7.518, 13.32], ["Cu", 1.967, 2.024, 13.327], ["Cu", 5.114, 5.027, 13.559], ["Cu", 5.458, 2.546, 13.788], ["Cu", 5.819, 0.03, 13.836], ["Cu", 8.297, 8.028, 13.847], ["Cu", 8.652, 5.556, 14.038], ["Cu", 8.988, 3.063, 14.27], ["Cu", 2.683, 8.562, 14.281], ["Cu", 0.217, 0.554, 14.354], ["Cu", 3.031, 6.065, 14.469], ["Cu", 3.354, 3.568, 14.736], ["Cu", 6.192, 9.058, 14.785], ["Cu", 3.718, 1.064, 14.818], ["Cu", 6.532, 6.565, 14.938]], "upper_crystal": {"fills_the_heights_above_A": 15.061, "vectors_A": [[9.1162, 0.0, 0.0], [2.1037, 10.5187, 0.0], [0.3506, -2.5011, 0.1192]], "atoms_A": [["Cu", 6.532, 6.58, 15.001]]}}, "notes_on_the_results": {"doubts": ["The host has changed its form, which the added resistance includes. With the guests taken out again, r²SCAN relaxes it to 0.14 eV a repeat above the clean form, where it has 0.197 fΩ m² against the clean form's 0.196.", "Fewer than two of the independent searches ended on a form that r²SCAN puts within 0.03 J/m² of this one, so a lower one may well exist."]}, "run_times": ["search for the boundary's low forms, on the learned potentials NEP89, PET-MAD-XS and PET-MAD, 3 runs: 4,189 to 4,265 s each on 32 vCPUs (AMD EPYC).", "anneals by molecular dynamics, and relaxations with a learned potential, and not DFT (255 atoms): 548 s on one shared H100.", "r²SCAN relaxation of a form of the boundary, in our DFT code, 10 runs (253 to 255 atoms): 14 to 23 s each on one H200.", "r²SCAN single points of the grains' perfect crystals, in our DFT code, 2 runs (1 atoms): 8 to 14 s each on one H200.", "r²SCAN relaxation of the clean boundary, in our DFT code (249 atoms): 11 s on one H200.", "relaxations of the guest in the perfect crystal's holes, on the learned potential PET-MAD (145 atoms): 98 s on 32 vCPUs (AMD EPYC).", "r²SCAN relaxation of the guest in the perfect crystal, in our DFT code, 2 runs (144 to 145 atoms): 13 to 19 s each on one H200.", "r²SCAN single point of the perfect supercell, in our DFT code (144 atoms): 45 s on 16 vCPUs (AMD EPYC).", "r²SCAN single point of the guest in the perfect crystal, in our DFT code (145 atoms): 86 s on one H200.", "r²SCAN single point of the perfect supercell, in our DFT code (144 atoms): 127 s on one H200.", "PBEsol relaxation of the bulk, in our DFT code (1 atoms): 6 s on 16 vCPUs (AMD EPYC).", "PBEsol single point of the guest in the perfect crystal, in our DFT code (145 atoms): 51 s on one H200.", "PBEsol single point of the perfect supercell, in our DFT code (144 atoms): 35 s on one H200.", "RPBE relaxation of the bulk, in our DFT code (1 atoms): 6 s on 16 vCPUs (AMD EPYC).", "RPBE single point of the guest in the perfect crystal, in our DFT code (145 atoms): 93 s on one H200.", "RPBE single point of the perfect supercell, in our DFT code (144 atoms): 41 s on one H200.", "r²SCAN single point of the bicrystal with its guests, in our DFT code (253 atoms): 92 s on one H200.", "PBEsol single point of the bicrystal with its guests, in our DFT code (253 atoms): 37 s on one H200.", "PBEsol single points of the grains' perfect crystals, in our DFT code (1 atoms): 14 s on one H200.", "RPBE single point of the bicrystal with its guests, in our DFT code (253 atoms): 44 s on one H200.", "RPBE single points of the grains' perfect crystals, in our DFT code (1 atoms): 12 s on one H200.", "r²SCAN single point of the bicrystal, in our DFT code (249 atoms): 128 s on one H200.", "PBEsol single point of the bicrystal, in our DFT code (249 atoms): 43 s on one H200.", "RPBE single point of the bicrystal, in our DFT code (249 atoms): 45 s on one H200.", "r²SCAN transmission in our DFT code, 3 runs (376 to 380 atoms): 236 to 269 s each on one H200.", "PBEsol transmission in our DFT code, 2 runs (378 to 380 atoms): 208 to 226 s each on one H200.", "LAK transmission in our DFT code, 2 runs (378 to 380 atoms): 264 to 296 s each on one H200.", "r²SCAN relaxation of the boundary with its guests taken out again, in our DFT code (245 atoms): 20 s on one H200."]}